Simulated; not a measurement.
{"formula": "TaMn2Ga5", "space_group": "I4/mmm", "property": "plasma frequency and Fermi velocity", "method": {"name": "r²SCAN", "program": "The DFT code and BoltzTraP2 26.3.1", "known_error": "In our tests on 28 metals, its plasma frequencies missed the measured ones by 13% in the median and were mostly too high, most of all in the magnets Fe and FeSn, at 1.7 and 2.6 times the measured."}, "notes": ["BoltzTraP2 interpolated the bands from 161 irreducible k-points. The sums over the Fermi surface are at 300 K, without spin–orbit coupling. The plasma frequency is Drude's, unscreened. All electrons are taken to have one mean free path λ, which isn't calculated. Correlations that make electrons heavier are left out.", "These are the figures of the magnetic order that is given, and can change much with that order.", "The remaining notes are on the crystal's structure and ground state.", "r²SCAN can give a metal moments that are too large, or that the real one lacks, and can choose the wrong order."], "structure": {"cell": {"a": 3.851, "c": 15.859}, "sites": [["Ta", "2a", 0, 0, 0], ["Mn", "4e", 0, 0, 0.2461], ["Ga", "2b", 0, 0, 0.5], ["Ga", "8g", 0, 0.5, 0.1353]], "relaxed_in": "r²SCAN", "starting_structure": "a calculated one from the Alexandria database"}, "values": {"plasma_frequency_eV": 3.68, "rms_fermi_velocity_1e5_m_per_s": 4.32, "resistivity_times_mean_free_path_1e-16_ohm_m2": 16.9, "lowest_plasma_frequency_eV": 3.26, "highest_plasma_frequency_eV": 3.87, "resistivity_times_mean_free_path_along_best_axis_1e-16_ohm_m2": 15.1, "resistivity_times_mean_free_path_along_worst_axis_1e-16_ohm_m2": 21.7, "spin_polarisation_of_current_percent": 4}, "ground_state": {"method": "r²SCAN", "program": "dft", "energy_above_hull_meV_per_atom": 62, "magnetic_order": "ferromagnetic"}, "notes_on_the_results": {"notes": ["The plasma frequency is 3.87 eV in the ab plane and 3.26 along c, with a root mean square of 3.68.", "The resistivity times λ is 15.1 × 10⁻¹⁶ Ω m² in the ab plane and 21.7 along c, with a harmonic mean of 16.9.", "The mean plasma frequency is 2.65 eV for the majority spin and 2.55 eV for the minority spin, which add in squares. In these sums the two spins have 0.19 and 0.22 states per eV and atom, with root-mean-square velocities of 4.58 and 4.09 × 10⁵ m/s. With one relaxation time, the current's spin polarisation is 4%, in favour of the majority spin."]}, "run_times": {"this_property": ["r²SCAN single point with band energies, 3 runs (8 atoms, 784 k-points, spin-polarised): from 12 s (bands at 161 k-points) to 23 s (bands at 320 k-points) on 16 vCPUs (AMD EPYC), summing to 48 s.", "BoltzTraP2, band interpolation and Boltzmann transport, 2 runs (8 atoms, 11 bands): 7 s (65 irreducible k-points) and 8 s (161 irreducible k-points) on 4 vCPUs (Intel Xeon).", "Together these used 14 vCPU-minutes."]}}